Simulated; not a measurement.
{"property": "migration barrier, by several methods", "host": "WS2", "host_structure": "bulk 2H", "defect": "interstitial Co", "charge": 1, "unpaired_electrons": 2, "definition": "The highest point of the lowest path that was found on which the guest can travel without end in at least one direction, counted from the defect's lowest form (a form is a relaxed local minimum), at a fixed charge and spin. As for diffusion in equilibrium, the path needn't pass through that form, though a guest that starts there has to get out of it first. The guest may take a host atom's site while that atom stays beside it (within 3.3 Å for the lowest form, unless the path has a lower one, and about 4.7 Å on the way, or 0.3 Å more in the larger cell). It leaves out the energy to form the defect, and any trapping at others. That path is r²SCAN's, for travel within the (0 0 1) plane. A rough first look in r²SCAN tried the charges +3, +2, +1 and 0, and set aside +3, for which it had no lowest form that held its carriers. This one was taken as the lowest of the rest over part of the gap. It needn't be the stable one at a given Fermi level.", "in_every_method": "The structures are r²SCAN's, in fixed supercells on the host's measured lattice (Schutte et al., 1987, doi:10.1016/0022-4596(87)90057-0), and the other methods' values are at those. A method shares the doubts of those that it builds on. There is no zero-point, thermal or spin–orbit term, and the two functionals have no added dispersion term. The number of unpaired electrons is held. A charged cell has a uniform background, and no correction, which would nearly cancel in a barrier.", "check_against_measurements": "Only the two functionals were set against measurements of anything like this defect. The search can miss a lower form or path, which no later method would mend, and a measured barrier can include trapping or be along a harder direction.", "methods": [{"method": "r²SCAN", "program": "dft", "how": "Plane-wave PAW DFT, on the host's measured lattice (Schutte et al., 1987, doi:10.1016/0022-4596(87)90057-0), with the supercell fixed and all atoms free, but for one far atom in each layer, whose two coordinates along the layer were fixed to keep the layers in register. Forms were relaxed from many starts and joined by climbing-image elastic bands, in r²SCAN at 420 eV, in 72 sites with one mean-value k-point. The search then went on from its low forms and hops in 192 sites with one mean-value k-point. In all it took 110 relaxations and 57 bands in r²SCAN. r²SCAN's barrier is from single points on the deciding structures, at 520 eV with 2×2×2 k-points. Those runs were made earlier, and aren't among the times below.", "known_error": "It missed 10 loosely measured barriers of interstitials, most in nitrides, by 0.43 eV on average (at worst 1.15 too low).", "barrier_eV": 0.54}, {"method": "HSE06", "program": "dft", "how": "r²SCAN's value, plus the change from r²SCAN to HSE06 in self-consistent single points, in 72 sites at 520 eV with one mean-value k-point.", "known_error": "With its own structures it did about as well as r²SCAN on those.", "doubts": ["Some of these results are doubtful; see the notes after them."], "barrier_eV": 0.4, "notes_on_the_results": {"doubts": ["In earlier runs, with structures that HSE06 relaxed itself, its barrier was 0.54 eV, so r²SCAN's may not suit this or the later methods."]}}, {"method": "RPA+ on r²SCAN's orbitals", "program": "dft", "how": "r²SCAN's value, plus the change from r²SCAN to exact exchange with random-phase correlation and a local short-range correction, evaluated once on r²SCAN's orbitals. That is for the whole cell of 72 sites at 500 eV, without the cores' correlation, at the one k-point (½, ½, 0).", "known_error": "It wasn't checked on this sort of defect, and was no nearer than r²SCAN to other guests' measured barriers. Another k-point moved its change by up to 0.24 eV in a test with a small gap, and by 0.03 or less in four others.", "barrier_eV": 0.49, "each_run_with_its_scf": ["38.8 minutes on 32 vCPUs, with 30 GiB", "29.0 minutes on 32 vCPUs, with 30 GiB"]}, {"method": "RPA+ on HSE06's orbitals", "program": "dft", "how": "HSE06's value, plus the change from HSE06 to exact exchange with random-phase correlation and a local short-range correction, evaluated once on HSE06's orbitals. That is for the whole cell of 72 sites at 500 eV, without the cores' correlation, at the one k-point (½, ½, 0).", "known_error": "It wasn't checked on this sort of defect, and was no nearer than r²SCAN to other guests' measured barriers. Other k-points moved its change by up to 0.05 eV in five hops in Si and Ge.", "doubts": ["Some of these results are doubtful; see the notes after them."], "barrier_eV": 0.42, "each_run_with_its_scf": ["59.3 minutes on 60 vCPUs, with 44 GiB", "58.7 minutes on 60 vCPUs, with 44 GiB"], "notes_on_the_results": {"doubts": ["The program warned of gap_may_close, as given below."]}}, {"method": "CCSD(T) embedded in RPA+", "program": "dft", "how": "The value in RPA+ on HSE06's orbitals, plus the change when coupled cluster with singles, doubles and perturbative triples replaces it for 48 electrons on and around 1 Co and 4 S, in the same cell and at the same k-point. It keeps about 8 to 11 virtual natural orbitals for each occupied one, with an MP2 correction for more. The rest of the crystal stays in RPA+.", "known_error": "It wasn't checked on this sort of defect, and was no nearer than r²SCAN to other guests' measured barriers. A larger region or more virtual orbitals moved it by up to 0.03 eV in five simple closed-shell hops.", "doubts": ["Some of these results are doubtful; see the notes after them."], "barrier_eV": 0.57, "each_run_with_its_scf_and_rpa": ["125.5 minutes on 60 vCPUs, with 65 GiB", "107.2 minutes on 60 vCPUs, with 65 GiB"], "notes_on_the_results": {"doubts": ["The program warned of embedding_open_shell_cut and gap_may_close, as given below."]}}], "warnings_in_those_runs": {"gap_may_close": "In an SCF for embedding: The band gap may be spurious or overestimated because this calculation uses exact exchange with too few k-points.", "correlation_precision": "With these settings, the correlated method runs partly below double precision.", "embedding_open_shell_cut": "Energy differences, such as spin gaps, can be wrong by several tenths of an eV."}, "structures": {"about": "r²SCAN's places in the smaller cell, in Å, of the atoms near the change, at the minimum and then at the saddle, where like atoms are paired by nearness. The saddle needn't lie beside the minimum, so the arrows needn't show a single hop, and an atom's periodic image may be nearer to the guest than the place that is shown. A star marks CCSD(T)'s region.", "unit_cell_ang": [[3.153, 0.0, 0.0], [-1.577, 2.731, 0.0], [0.0, 0.0, 12.323]], "supercell_ang": [[0.0, 10.922, 0.0], [-9.459, 5.461, 0.0], [0.0, 0.0, 12.323]], "atoms": ["Co* 0.00 0.00 0.00 → 0.06 0.83 -0.17", "S* 0.09 -0.11 -2.10 → 0.07 -0.11 -2.08", "S* -1.62 0.86 1.13 → -1.62 0.84 1.16", "S* 1.69 0.82 1.13 → 1.76 0.84 1.15", "S* 0.07 -1.94 1.11 → 0.07 -1.91 1.10", "W 0.06 -0.09 2.70 → 0.07 -0.08 2.67", "S -1.50 2.62 -1.99 → -1.49 2.61 -1.98", "S 1.65 2.62 -1.99 → 1.64 2.61 -1.99", "S 0.05 3.54 1.11 → 0.07 3.54 1.12"]}, "run_times": ["r²SCAN single point, in the DFT code, 2 runs (73 atoms): 23 to 28 s each on 16 vCPUs (AMD EPYC).", "HSE06 single point, in the DFT code, 2 runs (73 atoms): 244 to 256 s each on 16 vCPUs (AMD EPYC).", "RPA+ single point on r²SCAN's orbitals, in the DFT code, 2 runs (73 atoms): 1,741 to 2,328 s each on 32 vCPUs (AMD EPYC).", "RPA+ single point on HSE06's orbitals, in the DFT code, with no result, 2 runs (73 atoms): 1,278 to 1,292 s each on 32 vCPUs (AMD EPYC).", "RPA+ single point on HSE06's orbitals, in the DFT code, 2 runs (73 atoms): 3,522 to 3,561 s each on 60 vCPUs (Intel Xeon).", "CCSD(T) within RPA+ single point on HSE06's orbitals, in the DFT code, 2 runs (73 atoms): 6,434 to 7,532 s each on 60 vCPUs (Intel Xeon)."]}